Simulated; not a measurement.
{"formula": "K2BiIO6", "space_group": "Fm-3m", "property": "refractive index and optical absorption", "method": {"name": "r²SCAN by independent particles, moved to HSE06's gap, without excitons, local fields, phonons or spin–orbit coupling", "program": "dft", "known_error": "In our tests on 54 crystals with direct gaps over 1.2 eV, it missed the refractive index measured below the gap by 3% on average, while Abbe numbers were about a quarter too high, and absorption near the edge was often only half the measured."}, "notes": ["If p, d or f levels of Bi and I form a band edge, spin–orbit coupling mixes them, which can brighten a weak or forbidden transition, though not one that parity forbids.", "The onsets share the error of HSE06's gap. In our tests on 56 compounds of Tl, Pb or Bi, HSE06 without spin–orbit coupling missed the measured gap by 0.5 eV on average, and was usually too wide.", "The remaining notes are on the crystal's structure and ground state.", "The gap in r²SCAN is typically 20 to 30% too narrow, by our tests.", "With spin–orbit coupling a gap in r²SCAN is usually too narrow, so it needn't be nearer the real one than the gap without."], "caution": "Some of these results are doubtful; see the notes after them.", "structure": {"cell": {"a": 8.377}, "sites": [["K", "8c", 0.25, 0.25, 0.25], ["Bi", "4a", 0, 0, 0], ["I", "4b", 0.5, 0.5, 0.5], ["O", "24e", 0.2744, 0, 0]], "relaxed_in": "r²SCAN", "starting_structure": "a calculated one from the Alexandria database"}, "values": {"refractive_index_at_long_wavelengths": 2.07, "electronic_permittivity": 4.3, "refractive_index_at_589_nm": 2.16, "abbe_number": null, "onset_of_direct_absorption_at_1_per_μm_eV": 3.49, "onset_above_band_gap_eV": 1.33, "onset_of_direct_absorption_at_10_per_μm_eV": 3.88, "direct_absorption_at_589_nm_per_μm": 0, "efficiency_of_an_ideal_solar_cell_0.5_μm_thick_by_direct_absorption_percent": 0.8}, "ground_state": {"method": "r²SCAN", "program": "dft", "energy_above_hull_meV_per_atom": 0, "magnetic_order": "none"}, "notes_on_the_results": {"notes": ["Every transition is moved up by 1.01 eV, which makes the least direct gap 3.19 eV, as in HSE06. The band gap in HSE06 is 2.17 eV, and without phonons nothing is absorbed between the two.", "The transition across r²SCAN's least direct gap, at L, is forbidden or nearly so: its Kane energy 2|p|²/m is under 0.01 eV. The first transition at that point whose mean Kane energy is 1 eV or more lies 0.69 eV higher.", "Direct absorption that is under 1 per μm, but can still matter in a thick piece, begins at the least direct gap of 3.19 eV.", "Up to 10 eV, the mean ε₂, smoothed by 0.1 eV, has peaks of 6.8 at 4.2 eV, 5.6 at 7.0 eV and 3.4 at 8.6 eV.", "The index rises by 0.0792 from 656 to 486 nm, for an Abbe number of 14.7, which doesn't count, since with phonons the crystal would absorb some of that light across its indirect gap.", "Sunlight (AM1.5G) offers 11.2 mA/cm² above the band gap of 2.17 eV, of which a film 500 nm thick on a mirror, with no reflection at its front, absorbs 0.5 by direct transitions. With only the radiative loss of a perfect absorber with that gap, a film's efficiency would be 0.8%. With so indirect a gap a real film also absorbs with a phonon's help, as silicon does, and could be far more efficient.", "Spin–orbit coupling, which is left out, narrows the least direct gap by 0.16 eV, and may move the onsets by as much."]}, "run_times": {"this_property": ["HSE06 single point (10 atoms, 4×4×4 k-mesh): 17 s on 16 vCPUs (Intel Xeon).", "r²SCAN single point with independent-particle optics (10 atoms, 5×5×5 k-mesh, 75 bands, k·p interpolation between the k-points): 25 s on 4 vCPUs (Intel Xeon).", "r²SCAN single point with independent-particle optics (10 atoms, 5×5×5 k-mesh, 1 k-point for the optics, 16 empty bands): 9 s on 4 vCPUs (Intel Xeon).", "Together these used 6.8 vCPU-minutes."]}}